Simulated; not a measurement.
{"formula": "CsKVBr6", "space_group": "Cm", "property": "orbital make-up of the electronic states", "method": {"name": "r²SCAN+U+rVV10 (U = 1 eV on V), with Löwdin's projections of the states", "program": "our DFT code", "known_error": "In our tests on eleven compounds of Cr to Ni, VASP's U, which acts on other orbitals than our DFT code's, gave the d states 1 to 9 points more of the valence edge, in one made the lowest empty state another band's, and moved the d states' centre up by up to 0.4 eV and the anion's p down by up to 0.6 in the five where those were compared, while another choice of orbitals often changes a share by 10 to 60% of itself."}, "notes": ["Our DFT code projects the states on free atoms' orbitals, made orthogonal by Löwdin's method, and our own script averages over energy, so counts and shares are approximate.", "A shell's centre is the mean energy of the middle 80% of its filled states, over all its element's atoms, and its marks are the means around their 10% and 90% points. Its count includes its share of the bonds, so a formally empty shell has one too.", "Energies are from the valence-band top, and states are counted down to −17 eV. A shell may have gaps between its marks, so its centre is a mean and needn't be a level. Weight in a distant band can pull a mark far out, and the centre too.", "The U lowers the filled states of the shell that it acts on and raises the empty ones, so these figures depend on its size.", "The shares of the highest filled and the lowest empty state are means over any states that are degenerate with them. Those within 0.3 eV can differ, since a flatter band nearby can outweigh that state.", "The rest of the states lies in shells that aren't named, such as most elements' outer s, or in no orbital, as between the atoms. Most metals' empty p shells aren't projected on, so their neighbours' counts and shares take in part of that weight.", "The empty d shell of Cs isn't projected on, so the other atoms' shares take in part of that weight.", "These states are calculated without spin–orbit coupling, which would split Br 4p and Cs 5p.", "The remaining notes are on the crystal's structure and ground state.", "In our tests on five chlorides and bromides, the gap in r²SCAN with a U was up to 1.5 eV too narrow.", "r²SCAN+U+rVV10 can choose the wrong magnetic order, or give one to a crystal that really has none.", "A U can give moments to a compound with one d electron that really has none, as it does the metal SrVO₃, and VO₂, whose ions really pair.", "With a U, an order of the d orbitals can distort a crystal far more than it really does."], "caution": "The crystal's structure or ground state is in some doubt; see the notes after the results.", "values": {"filled_shells": {"Cs 5p": {"electrons_per_atom": 6.0, "centre_eV": -6.72, "lower_mark_eV": -6.8, "upper_mark_eV": -6.3}, "K 3p": {"electrons_per_atom": 6.0, "centre_eV": -12.62, "lower_mark_eV": -12.7, "upper_mark_eV": -12.6}, "V 3d": {"electrons_per_atom": 3.4, "centre_eV": -2.44, "lower_mark_eV": -4.4, "upper_mark_eV": -0.5}, "Br 4p": {"electrons_per_atom": 5.5, "centre_eV": -1.69, "lower_mark_eV": -3.2, "upper_mark_eV": -0.4}}, "shares_within_0.3_eV_of_the_valence_band_top_percent": {"Br 4p": 93, "V 3d": 6, "the rest": 1}, "shares_within_0.3_eV_of_the_conduction_band_bottom_percent": {"V 3d": 75, "Br 4p": 23, "the rest": 2}, "shares_of_the_highest_filled_state_percent": {"Br 4p": 73, "V 3d": 26, "the rest": 1}, "shares_of_the_lowest_empty_state_percent": {"V 3d": 79, "Br 4p": 18, "the rest": 3}, "other_spins_edge_below_the_valence_band_top_eV": 0.08, "other_spins_edge_above_the_conduction_band_bottom_eV": 1.02, "top_and_bottom_have_opposite_spins": false}, "structure": {"cell": {"a": 12.707, "b": 7.229, "c": 6.135, "beta": 90.2}, "sites": [["Cs", "2a", 0, 0, 0], ["K", "2a", 0.3389, 0, 0.4725], ["V", "2a", 0.6687, 0, 0.2627], ["Br", "2a", 0.506, 0, 0.0289], ["Br", "2a", 0.8298, 0, 0.4966], ["Br", "4b", 0.089, 0.2582, 0.4953], ["Br", "4b", 0.2483, 0.2572, 0.0303]], "relaxed_in": "r²SCAN+U+rVV10 (U = 1 eV on V)", "starting_structure": "a calculated one from the Alexandria database"}, "ground_state": {"method": "r²SCAN+U+rVV10", "program": "our DFT code", "energy_above_hull_meV_per_atom": 41, "magnetic_order": "ferromagnetic", "kind_of_order_is_decided_in_this_method": false}, "notes_on_the_results": {"notes": ["The highest energy at which Cs 5p holds most of the states is −6.57 eV, and the next band begins 2.35 eV above that. The highest energy at which K 3p holds most of the states is −12.57 eV, and the next band begins 5.70 eV above that.", "The remaining notes are on the crystal's structure and ground state.", "The crystal's relaxation moved far from the starting structure.", "The crystal's relaxation began in space group P312 with 9 atoms in the primitive cell, and didn't keep that symmetry.", "The magnetic order is undecided, since the lowest states are too close to rank with confidence.", "The gap depends on the order: in r²SCAN+U+rVV10 and on the same k-points, another state, with opposed spins and no net moment, has a gap that is 0.12 eV wider.", "The electrons with a U may settle in several states, and this is the lowest that a search found in this cell."]}, "run_times": {"this_property": ["Our DFT code, r²SCAN+U+rVV10 single point with density of states (9 atoms, 5×5×5 k-mesh, 9×9×9 k-mesh for the density of states, spin-polarised): 3.8 min on 16 vCPUs (Intel Xeon)."]}}